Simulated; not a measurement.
{"formula": "KLi3GeO4", "space_group": "P-1", "property": "electronic permittivity and Born charges", "method": {"name": "HSE06 perturbation theory, with the ions held, on the structure from r²SCAN", "program": "dft", "known_error": "In our tests of HSE06 on 19 crystals without moments, the electronic permittivity was typically 2% from the measured one, and at worst 35% too low."}, "notes": ["The indices and the reflectance, at normal incidence, hold well below the gap and above the vibrations, and the polarisability is by Clausius and Mossotti's relation. A single permittivity is a mean over directions, and the single index and the reflectance follow from the mean electronic permittivity. The principal indices are listed lowest first, and the birefringence is their spread.", "Tensors have x along a and y in the plane of a and b, and a Born tensor is that of the atom at its site's listed position, with a row for each direction of the field. An element's sites are numbered in the structure's order.", "The structure's stability wasn't tested in HSE06.", "The remaining notes are on the crystal's structure and ground state.", "The gap in r²SCAN is typically 20 to 30% too narrow, by our tests."], "values": {"electronic_permittivity": 2.69, "refractive_index": 1.64, "principal_refractive_indices": [1.634, 1.64, 1.643], "birefringence": 0.008, "reflectance_below_the_gap": 0.059, "electronic_polarisability_Å3_per_formula_unit": 8.8, "electronic_permittivity_tensor": [[2.69, -0.01, -0.01], [-0.01, 2.68, -0.01], [-0.01, -0.01, 2.69]], "born_charges_e": [{"site": "K1", "mean": 1.17, "tensor": [[1.25, -0.01, 0], [-0.01, 1.13, -0.05], [-0.05, -0.04, 1.14]]}, {"site": "K2", "mean": 1.18, "tensor": [[1.14, -0.01, 0.03], [0.02, 1.21, 0.02], [0.03, 0.02, 1.19]]}, {"site": "Li1", "mean": 1.04, "tensor": [[1.09, 0.12, 0.02], [0.2, 0.96, 0.03], [-0.02, -0.04, 1.06]]}, {"site": "Li2", "mean": 0.97, "tensor": [[0.89, -0.07, -0.18], [-0.06, 1.01, 0.08], [-0.19, -0.01, 1.02]]}, {"site": "Li3", "mean": 1.06, "tensor": [[1.15, 0.07, 0.04], [-0.01, 1.04, -0.09], [0.11, 0.1, 0.99]]}, {"site": "Li4", "mean": 1.1, "tensor": [[1.12, 0.05, 0.07], [-0.01, 1.13, 0.03], [-0.05, -0.03, 1.04]]}, {"site": "Li5", "mean": 0.99, "tensor": [[0.95, -0.03, 0.05], [0.03, 1.09, 0.05], [0.2, 0.01, 0.92]]}, {"site": "Li6", "mean": 0.98, "tensor": [[0.9, -0.12, 0], [-0.16, 0.9, -0.05], [-0.02, 0.01, 1.12]]}, {"site": "Ge1", "mean": 2.78, "tensor": [[2.72, 0.02, -0.05], [0, 2.77, 0.06], [-0.03, 0.04, 2.85]]}, {"site": "Ge2", "mean": 2.79, "tensor": [[2.74, -0.06, -0.02], [-0.04, 2.81, -0.06], [0.03, -0.02, 2.82]]}, {"site": "O1", "mean": -1.77, "tensor": [[-2.09, 0.28, 0], [0.3, -1.67, -0.07], [-0.01, 0, -1.54]]}, {"site": "O2", "mean": -1.75, "tensor": [[-1.57, 0.01, -0.26], [0.05, -1.56, -0.03], [-0.24, -0.08, -2.12]]}, {"site": "O3", "mean": -1.76, "tensor": [[-1.96, 0.34, -0.1], [0.39, -1.79, 0.15], [-0.14, 0.09, -1.53]]}, {"site": "O4", "mean": -1.75, "tensor": [[-1.53, 0, -0.04], [-0.11, -2.11, -0.23], [-0.05, -0.19, -1.62]]}, {"site": "O5", "mean": -1.75, "tensor": [[-1.58, -0.16, 0.19], [-0.15, -1.8, 0.35], [0.14, 0.35, -1.88]]}, {"site": "O6", "mean": -1.78, "tensor": [[-1.77, -0.29, 0.27], [-0.23, -1.73, 0.19], [0.34, 0.23, -1.85]]}, {"site": "O7", "mean": -1.74, "tensor": [[-1.55, 0.14, 0.22], [0.05, -1.72, -0.25], [0.17, -0.3, -1.96]]}, {"site": "O8", "mean": -1.75, "tensor": [[-1.92, -0.27, -0.23], [-0.27, -1.67, -0.13], [-0.21, -0.13, -1.67]]}]}, "structure": {"cell": {"a": 5.83, "b": 7.447, "c": 9.889, "alpha": 83.47, "beta": 76.48, "gamma": 79.65}, "sites": [["K", "2i", 0.0014, 0.3836, 0.3845], ["K", "2i", 0.0414, 0.1412, 0.128], ["Li", "2i", 0.1897, 0.4485, 0.8969], ["Li", "2i", 0.1959, 0.1755, 0.6465], ["Li", "2i", 0.1889, 0.9439, 0.3958], ["Li", "2i", 0.4305, 0.0478, 0.8761], ["Li", "2i", 0.4645, 0.5744, 0.3714], ["Li", "2i", 0.4763, 0.322, 0.1136], ["Ge", "2i", 0.1655, 0.7061, 0.1484], ["Ge", "2i", 0.4427, 0.7907, 0.6342], ["O", "2i", 0.1401, 0.2038, 0.8491], ["O", "2i", 0.1787, 0.7111, 0.3244], ["O", "2i", 0.19, 0.9352, 0.593], ["O", "2i", 0.1929, 0.4859, 0.0905], ["O", "2i", 0.3482, 0.6093, 0.7573], ["O", "2i", 0.363, 0.8376, 0.0343], ["O", "2i", 0.3813, 0.3265, 0.5093], ["O", "2i", 0.3934, 0.1037, 0.278]], "relaxed_in": "r²SCAN", "starting_structure": "a measured one from the Crystallography Open Database"}, "ground_state": {"method": "r²SCAN", "program": "dft", "energy_above_hull_meV_per_atom": 0, "magnetic_order": "none"}, "run_times": {"this_property": ["HSE06 single point (36 atoms, 8 k-points): 17 s on 16 vCPUs (Intel Xeon).", "HSE06 DFPT permittivity and Born charges with their ground state (36 atoms, 8 k-points, further k-points of its own for the field's response): 3.1 min on 16 vCPUs (Intel Xeon).", "Together these used 55 vCPU-minutes."]}}